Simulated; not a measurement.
{"material": "AlAs/Zn₀.₅Mg₀.₅S₀.₈₇₅Te₀.₁₂₅ on Ge(110)", "family": "junctions between semiconductors of different families", "design": {"substrate": "Ge", "face": "110", "first": "AlAs", "second": "Zn0.5Mg0.5S0.875Te0.125"}, "junction": "AlAs/Zn₀.₅Mg₀.₅S₀.₈₇₅Te₀.₁₂₅ on Ge(110)", "substrate": "Ge", "face": "110", "method": "VASP. Each layer is strained to the substrate's lattice and relaxed in r²SCAN+rVV10. Its band edges are HSE06's, plus the shift that spin–orbit coupling gives the valence edge in r²SCAN. A superlattice of the two, relaxed in r²SCAN, lines them up. An alloy's conduction edge is the centre of its lowest unfolded valley. Its valence edge comes from the centre of its cell's three top levels, split again by the standard three-band formula, with its parents' calculated splitting under this strain and the cell's own strength of spin–orbit coupling.", "check_against_measurements": {"summary": "Against 14 measured junctions between families, the barrier for holes missed by 0.38 eV on average and by up to 0.75. Ten have germanium or its tin alloy as one side, six of them from one laboratory, and all ten steps came out too large in size. Only two join a III–V to a II–VI, and both came out about 0.2 eV too small. The other two, with silicon and copper chloride, came out 0.6 eV too small, and silicon-rich layers were left out of these rules after that was seen. Ten were measured on (001), where the offset depends on the interface's make-up, and all were calculated on (110). Barriers for electrons missed by 0.34 on average, their changes were no better than predicting none, and the gaps weren't scored.", "properties": {"barrier for holes": {"bar": "missed, with values 0.38 eV off on average against a bar of 0.34, though its error in a change is 0.17 where predicting no change has 0.49", "least_change_taken_as_resolved": "0.65 eV"}}, "failed": {"barrier for electrons": "an error in a change of 0.34 eV, against a bar of 0.17 and 0.33 for predicting no change"}}, "limits": "The atoms are at rest and the interfaces abrupt. Each layer is taken as coherent and uniform, whether or not it could be grown so. This method's gaps are mostly too small, by up to about 0.3 eV in cubic III–V compounds, 0.5 in cubic II–VI ones and 0.9 in ZnO, so it can close a narrow gap that is really open. Real interfaces between families mix and dope each other, which is left out. Against the centre of the top levels in cells of 256 atoms, in r²SCAN without spin–orbit coupling, an alloy's valence edge was mostly within 0.04 eV, but up to 0.12 too low in alloys of very unlike anions, whose highest, partly localised level lay up to 0.18 above it. The small cell also mixes the valleys, so the conduction edge can lie 0.3 eV above the cell's lowest level, and is then uncertain by about 0.1.", "definition": "A barrier is the step in energy that a carrier meets in passing from the first layer into the second, as the mean of the superlattice's two interfaces. For electrons it is the second layer's conduction edge less the first's, and for holes the first layer's valence edge less the second's.", "barriers_eV": {"HSE06": {"electrons": 0.088, "holes": 0.989}, "HSE06 with spin–orbit coupling": {"electrons": 0.088, "holes": 0.963}}, "alignment_as_calculated": "of type I, with both carriers in the first layer, though its smaller barrier is near enough to zero for the method's error to change the type", "first_layer": {"material": "AlAs", "cell": "four atoms", "unstrained_a_by_Vegards_law_A": 5.665, "mean_strain_in_plane_percent": -0.26, "strain_along_growth_axis_percent": 0.2, "mean_tensile_stress_in_plane_GPa": -0.5, "mean_bond_lengths_A": {"Al–As": 2.45}, "band_gap_eV": {"HSE06": 2.061, "HSE06 with spin–orbit coupling": 1.967}, "HSE06_valleys_above_conduction_edge_eV": {"X": [0.01, 0.01, 0.0], "Δ": [0.16, 0.16, 0.15], "L": [0.87, 0.87, 0.82, 0.82], "Γ": [0.86]}, "r2SCAN_splitting_of_top_two_valence_bands_eV": 0.021, "structure_before_relaxing": {"cell_A": [[3.995, 0.0, 0.0], [0.0, 5.65, 0.0], [0.0, 0.0, 4.012]], "symbols": ["Al", "As", "Al", "As"], "positions_A": [[0.0, 0.0, 1.003], [0.0, 1.412, 3.009], [1.998, 2.825, 3.009], [1.998, 4.238, 1.003]]}, "structure_after_relaxing": {"cell_A": [[3.995, 0.0, 0.0], [0.0, 5.65, 0.0], [0.0, 0.0, 4.014]], "symbols": ["Al", "As", "Al", "As"], "positions_A": [[0.0, 0.002, 1.003], [-0.0, 1.411, 3.01], [1.998, 2.827, 3.01], [1.998, 4.236, 1.003]]}}, "second_layer": {"material": "Zn0.5Mg0.5S0.875Te0.125", "cell": "one special quasirandom structure of 32 atoms", "unstrained_a_by_Vegards_law_A": 5.604, "mean_strain_in_plane_percent": 0.82, "strain_along_growth_axis_percent": -0.82, "mean_tensile_stress_in_plane_GPa": 0.8, "mean_bond_lengths_A": {"Mg–S": 2.457, "Mg–Te": 2.697, "Zn–S": 2.359, "Zn–Te": 2.587}, "band_gap_eV": {"HSE06": 3.139, "HSE06 with spin–orbit coupling": 3.019}, "HSE06_valleys_above_conduction_edge_eV": {"Γ": [0.0], "X": [0.73, 0.72, 0.73], "Δ": [0.91, 0.91, 0.9], "L": [1.25, 1.3, 1.3, 1.31]}, "splitting_of_top_two_valence_bands_from_its_parents_under_this_strain_eV": 0.055, "small_cells_own_highest_level_above_the_valence_edge_eV": 0.113, "structure_before_relaxing": {"cell_A": [[7.99, 0.0, 0.0], [0.0, 11.3, 0.0], [0.0, 0.0, 7.886]], "symbols": ["Zn", "S", "Zn", "S", "Mg", "S", "Zn", "S", "Zn", "S", "Mg", "Te", "Zn", "S", "Zn", "S", "Mg", "S", "Mg", "S", "Mg", "Te", "Zn", "S", "Zn", "S", "Mg", "S", "Mg", "S", "Mg", "S"], "positions_A": [[0.0, 0.0, 0.986], [0.0, 1.412, 2.957], [1.998, 2.825, 2.957], [1.998, 4.238, 0.986], [0.0, 0.0, 4.929], [0.0, 1.412, 6.901], [1.998, 2.825, 6.901], [1.998, 4.238, 4.929], [0.0, 5.65, 0.986], [0.0, 7.062, 2.957], [1.998, 8.475, 2.957], [1.998, 9.888, 0.986], [0.0, 5.65, 4.929], [0.0, 7.062, 6.901], [1.998, 8.475, 6.901], [1.998, 9.888, 4.929], [3.995, 0.0, 0.986], [3.995, 1.412, 2.957], [5.993, 2.825, 2.957], [5.993, 4.238, 0.986], [3.995, 0.0, 4.929], [3.995, 1.412, 6.901], [5.993, 2.825, 6.901], [5.993, 4.238, 4.929], [3.995, 5.65, 0.986], [3.995, 7.062, 2.957], [5.993, 8.475, 2.957], [5.993, 9.888, 0.986], [3.995, 5.65, 4.929], [3.995, 7.062, 6.901], [5.993, 8.475, 6.901], [5.993, 9.888, 4.929]]}, "structure_after_relaxing": {"cell_A": [[7.99, 0.0, 0.0], [0.0, 11.3, 0.0], [0.0, 0.0, 7.86]], "symbols": ["Zn", "S", "Zn", "S", "Mg", "S", "Zn", "S", "Zn", "S", "Mg", "Te", "Zn", "S", "Zn", "S", "Mg", "S", "Mg", "S", "Mg", "Te", "Zn", "S", "Zn", "S", "Mg", "S", "Mg", "S", "Mg", "S"], "positions_A": [[-0.086, 0.18, 0.971], [0.023, 1.49, 2.92], [1.948, 2.874, 2.917], [1.966, 4.297, 1.0], [0.0, 0.026, 4.93], [-0.038, 1.548, 6.913], [1.814, 2.991, 6.898], [1.905, 4.227, 4.882], [0.02, 5.64, 0.958], [-0.031, 6.879, 2.952], [1.985, 8.188, 3.112], [1.936, 9.855, 0.982], [0.015, 5.598, 4.908], [0.04, 6.954, 6.843], [1.98, 8.287, 6.791], [1.936, 9.761, 4.956], [4.181, 0.05, 1.147], [3.937, 1.574, 3.0], [6.004, 2.916, 2.941], [6.014, 4.37, 0.94], [3.938, -0.142, 4.763], [3.995, 1.599, 6.836], [6.141, 3.036, 6.887], [6.087, 4.301, 4.946], [3.969, 5.61, 0.95], [4.053, 6.924, 2.91], [6.048, 8.391, 2.913], [6.116, 9.916, 0.989], [3.995, 5.558, 4.946], [3.964, 7.016, 6.912], [6.021, 8.434, 6.878], [6.008, 9.85, 4.872]]}}, "superlattice_before_relaxing": {"cell_A": [[7.99, 0.0, 0.0], [0.0, 11.3, 0.0], [0.0, 0.0, 31.776]], "symbols": ["Al", "As", "Al", "As", "Al", "As", "Al", "As", "Al", "As", "Al", "As", "Al", "As", "Al", "As", "Al", "As", "Al", "As", "Al", "As", "Al", "As", "Al", "As", "Al", "As", "Al", "As", "Al", "As", "Al", "As", "Al", "As", "Al", "As", "Al", "As", "Al", "As", "Al", "As", "Al", "As", "Al", "As", "Al", "As", "Al", "As", "Al", "As", "Al", "As", "Al", "As", "Al", "As", "Al", "As", "Al", "As", "Zn", "S", "Zn", "S", "Mg", "S", "Zn", "S", "Zn", "S", "Mg", "Te", "Zn", "S", "Zn", "S", "Mg", "S", "Mg", "S", "Mg", "Te", "Zn", "S", "Zn", "S", "Mg", "S", "Mg", "S", "Mg", "S", "Zn", "S", "Zn", "S", "Mg", "S", "Zn", "S", "Zn", "S", "Mg", "Te", "Zn", "S", "Zn", "S", "Mg", "S", "Mg", "S", "Mg", "Te", "Zn", "S", "Zn", "S", "Mg", "S", "Mg", "S", "Mg", "S"], "positions_A": [[7.99, 0.002, 1.003], [7.99, 1.411, 3.01], [1.998, 2.827, 3.01], [1.998, 4.236, 1.003], [7.99, 0.002, 5.017], [7.99, 1.411, 7.024], [1.998, 2.827, 7.024], [1.998, 4.236, 5.017], [7.99, 0.002, 9.031], [7.99, 1.411, 11.038], [1.998, 2.827, 11.038], [1.998, 4.236, 9.031], [7.99, 0.002, 13.045], [7.99, 1.411, 15.052], [1.998, 2.827, 15.052], [1.998, 4.236, 13.045], [7.99, 5.652, 1.003], [7.99, 7.061, 3.01], [1.998, 8.477, 3.01], [1.998, 9.886, 1.003], [7.99, 5.652, 5.017], [7.99, 7.061, 7.024], [1.998, 8.477, 7.024], [1.998, 9.886, 5.017], [7.99, 5.652, 9.031], [7.99, 7.061, 11.038], [1.998, 8.477, 11.038], [1.998, 9.886, 9.031], [7.99, 5.652, 13.045], [7.99, 7.061, 15.052], [1.998, 8.477, 15.052], [1.998, 9.886, 13.045], [3.995, 0.002, 1.003], [3.995, 1.411, 3.01], [5.993, 2.827, 3.01], [5.993, 4.236, 1.003], [3.995, 0.002, 5.017], [3.995, 1.411, 7.024], [5.993, 2.827, 7.024], [5.993, 4.236, 5.017], [3.995, 0.002, 9.031], [3.995, 1.411, 11.038], [5.993, 2.827, 11.038], [5.993, 4.236, 9.031], [3.995, 0.002, 13.045], [3.995, 1.411, 15.052], [5.993, 2.827, 15.052], [5.993, 4.236, 13.045], [3.995, 5.652, 1.003], [3.995, 7.061, 3.01], [5.993, 8.477, 3.01], [5.993, 9.886, 1.003], [3.995, 5.652, 5.017], [3.995, 7.061, 7.024], [5.993, 8.477, 7.024], [5.993, 9.886, 5.017], [3.995, 5.652, 9.031], [3.995, 7.061, 11.038], [5.993, 8.477, 11.038], [5.993, 9.886, 9.031], [3.995, 5.652, 13.045], [3.995, 7.061, 15.052], [5.993, 8.477, 15.052], [5.993, 9.886, 13.045], [7.905, 0.18, 17.026], [0.023, 1.49, 18.976], [1.948, 2.874, 18.973], [1.966, 4.297, 17.056], [0.0, 0.026, 20.985], [7.952, 1.548, 22.969], [1.814, 2.991, 22.954], [1.905, 4.227, 20.938], [0.02, 5.64, 17.014], [7.959, 6.879, 19.008], [1.985, 8.188, 19.168], [1.936, 9.855, 17.038], [0.015, 5.598, 20.964], [0.04, 6.954, 22.899], [1.98, 8.287, 22.847], [1.936, 9.761, 21.011], [4.181, 0.05, 17.203], [3.937, 1.574, 19.055], [6.004, 2.916, 18.996], [6.014, 4.37, 16.995], [3.938, 11.158, 20.818], [3.995, 1.599, 22.891], [6.141, 3.036, 22.942], [6.087, 4.301, 21.001], [3.969, 5.61, 17.006], [4.053, 6.924, 18.966], [6.048, 8.391, 18.968], [6.116, 9.916, 17.044], [3.995, 5.558, 21.002], [3.964, 7.016, 22.967], [6.021, 8.434, 22.933], [6.008, 9.85, 20.927], [7.905, 0.18, 24.886], [0.023, 1.49, 26.836], [1.948, 2.874, 26.833], [1.966, 4.297, 24.916], [0.0, 0.026, 28.846], [7.952, 1.548, 30.829], [1.814, 2.991, 30.814], [1.905, 4.227, 28.798], [0.02, 5.64, 24.874], [7.959, 6.879, 26.868], [1.985, 8.188, 27.028], [1.936, 9.855, 24.898], [0.015, 5.598, 28.824], [0.04, 6.954, 30.759], [1.98, 8.287, 30.707], [1.936, 9.761, 28.872], [4.181, 0.05, 25.063], [3.937, 1.574, 26.915], [6.004, 2.916, 26.856], [6.014, 4.37, 24.856], [3.938, 11.158, 28.679], [3.995, 1.599, 30.752], [6.141, 3.036, 30.803], [6.087, 4.301, 28.861], [3.969, 5.61, 24.866], [4.053, 6.924, 26.826], [6.048, 8.391, 26.829], [6.116, 9.916, 24.905], [3.995, 5.558, 28.862], [3.964, 7.016, 30.827], [6.021, 8.434, 30.793], [6.008, 9.85, 28.788]]}, "superlattice_after_relaxing": {"cell_A": [[7.99, 0.0, 0.0], [0.0, 11.3, 0.0], [0.0, 0.0, 31.776]], "symbols": ["Al", "As", "Al", "As", "Al", "As", "Al", "As", "Al", "As", "Al", "As", "Al", "As", "Al", "As", "Al", "As", "Al", "As", "Al", "As", "Al", "As", "Al", "As", "Al", "As", "Al", "As", "Al", "As", "Al", "As", "Al", "As", "Al", "As", "Al", "As", "Al", "As", "Al", "As", "Al", "As", "Al", "As", "Al", "As", "Al", "As", "Al", "As", "Al", "As", "Al", "As", "Al", "As", "Al", "As", "Al", "As", "Zn", "S", "Zn", "S", "Mg", "S", "Zn", "S", "Zn", "S", "Mg", "Te", "Zn", "S", "Zn", "S", "Mg", "S", "Mg", "S", "Mg", "Te", "Zn", "S", "Zn", "S", "Mg", "S", "Mg", "S", "Mg", "S", "Zn", "S", "Zn", "S", "Mg", "S", "Zn", "S", "Zn", "S", "Mg", "Te", "Zn", "S", "Zn", "S", "Mg", "S", "Mg", "S", "Mg", "Te", "Zn", "S", "Zn", "S", "Mg", "S", "Mg", "S", "Mg", "S"], "positions_A": [[7.978, 0.095, 1.004], [7.986, 1.536, 2.984], [1.989, 2.956, 3.005], [1.97, 4.344, 0.988], [7.984, 0.124, 5.004], [7.987, 1.534, 7.016], [1.994, 2.952, 7.037], [1.998, 4.353, 5.022], [7.989, 0.123, 9.025], [7.993, 1.516, 11.043], [1.997, 2.943, 11.068], [1.994, 4.355, 9.053], [7.986, 0.13, 13.072], [7.963, 1.549, 15.072], [1.989, 2.929, 15.077], [1.992, 4.365, 13.079], [7.997, 5.763, 1.006], [7.984, 7.179, 3.004], [1.982, 8.592, 3.033], [1.96, 9.943, 1.011], [7.985, 5.759, 5.006], [7.987, 7.174, 7.012], [1.993, 8.592, 7.02], [1.996, 10.012, 5.027], [7.989, 5.775, 9.027], [7.993, 7.198, 11.023], [1.998, 8.614, 11.021], [1.995, 10.008, 9.015], [7.984, 5.775, 13.012], [7.977, 7.082, 15.065], [2.002, 8.431, 14.912], [2.0, 10.005, 13.039], [3.996, -0.027, 1.164], [3.989, 1.536, 3.038], [5.991, 2.962, 3.001], [6.006, 4.374, 0.999], [3.994, 0.131, 5.042], [3.993, 1.54, 7.037], [5.991, 2.952, 7.028], [5.985, 4.351, 5.019], [3.993, 0.119, 9.025], [3.991, 1.518, 11.026], [5.992, 2.928, 11.031], [5.992, 4.356, 9.036], [3.998, 0.142, 13.049], [4.007, 1.593, 14.998], [5.989, 2.972, 15.008], [6.001, 4.366, 13.01], [3.974, 5.732, 0.991], [3.993, 7.184, 2.976], [6.001, 8.607, 3.022], [6.019, 9.952, 0.999], [3.993, 5.775, 4.995], [3.993, 7.176, 7.012], [5.991, 8.594, 7.039], [5.987, 10.006, 5.036], [3.993, 5.773, 9.026], [3.99, 7.189, 11.031], [5.99, 8.604, 11.061], [5.991, 10.005, 9.047], [4.006, 5.769, 13.03], [4.029, 7.098, 15.076], [6.015, 8.539, 15.069], [5.99, 9.999, 13.095], [7.896, 0.118, 17.008], [0.028, 1.357, 19.023], [1.966, 2.719, 18.984], [1.999, 4.167, 17.057], [0.009, -0.118, 21.002], [7.952, 1.413, 22.976], [1.816, 2.855, 22.947], [1.902, 4.095, 20.934], [0.02, 5.563, 16.962], [7.957, 6.744, 19.009], [1.983, 8.058, 19.154], [1.976, 9.841, 17.1], [0.015, 5.483, 20.972], [0.04, 6.842, 22.908], [1.984, 8.178, 22.852], [1.95, 9.633, 21.003], [4.202, 0.101, 17.016], [3.97, 1.447, 19.014], [6.027, 2.787, 19.001], [5.993, 4.221, 16.968], [3.959, 11.021, 20.765], [3.996, 1.452, 22.864], [6.137, 2.899, 22.944], [6.089, 4.175, 21.003], [3.981, 5.583, 16.974], [4.042, 6.787, 19.009], [6.027, 8.236, 18.939], [6.078, 9.816, 17.017], [3.988, 5.41, 21.026], [3.963, 6.89, 22.976], [6.011, 8.307, 22.908], [6.02, 9.708, 20.891], [7.906, 0.049, 24.894], [0.026, 1.373, 26.838], [1.957, 2.757, 26.818], [1.967, 4.173, 24.903], [0.004, -0.113, 28.818], [7.984, 1.384, 30.828], [1.827, 2.913, 30.827], [1.903, 4.1, 28.778], [0.024, 5.525, 24.884], [7.954, 6.759, 26.89], [1.977, 8.072, 27.062], [1.948, 9.733, 24.922], [0.015, 5.479, 28.854], [0.06, 6.948, 30.768], [1.974, 8.428, 30.904], [1.943, 9.664, 28.893], [4.191, -0.06, 25.063], [3.956, 1.464, 26.926], [6.022, 2.812, 26.861], [6.015, 4.247, 24.856], [3.947, 11.033, 28.668], [3.99, 1.434, 30.783], [6.15, 2.911, 30.873], [6.084, 4.168, 28.891], [3.968, 5.494, 24.88], [4.04, 6.793, 26.853], [6.03, 8.253, 26.793], [6.11, 9.786, 24.879], [3.982, 5.421, 28.886], [3.917, 6.987, 30.814], [5.991, 8.365, 30.755], [6.008, 9.733, 28.722]]}, "run_times": ["r²SCAN+rVV10 relaxation of a strained layer in VASP, 2 runs (4 to 32 atoms): 62 to 2,862 s each on 16 vCPUs (Intel Xeon).", "r²SCAN and HSE06 levels of a strained layer in VASP, 2 runs (4 to 32 atoms): 31 to 1,544 s each on 16 vCPUs (AMD EPYC, Intel Xeon).", "r²SCAN levels of a strained layer, without and with spin–orbit coupling, in VASP, 2 runs (4 to 32 atoms): 34 to 514 s each on 16 vCPUs (Intel Xeon).", "r²SCAN relaxation of the superlattice in VASP (128 atoms): 2,554 s on 60 vCPUs (AMD EPYC)."]}